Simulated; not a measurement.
{"formula": "LiH", "space_group": "Fm-3m", "property": "sound speeds, the Debye temperature, and rough estimates of the thermal conductivity", "method": {"name": "Christoffel's equation for sound, starting from the crystal as relaxed in optB86b-vdW", "program": "VASP 6.6.1", "run_in": "optB86b-vdW", "by_quantity": ["Debye temperature, longitudinal speed of sound, transverse speed of sound: optB86b-vdW, from the elastic constants"], "in_general": "The elastic constants, from strained cells in the ground state's own method, give the speeds and the Debye temperature. Cahill's model gives the conductivity of a glass, and Slack's formula a rough one for the crystal, with no scattering calculated and the anharmonicity guessed from Poisson's ratio. In our test on 51 measured crystals, with r²SCAN's elastic constants, Slack's was typically off by a factor of 2.6, either way. The ground state's own program gives the stresses. Our own scripts fit the elastic constants to them, and apply the published formulas."}, "structure": {"cell": {"a": 4.012}, "sites": [["Li", "4a", 0, 0, 0], ["H", "4b", 0.5, 0.5, 0.5]], "relaxed_in": "optB86b-vdW", "starting_structure": "a measured one, of the deuterated compound, from the Crystallography Open Database"}, "values": {"longitudinal_sound_speed_of_a_polycrystal_in_km/s": 10.64, "shear_sound_speed_of_a_polycrystal_in_km/s": 7.25, "Debye_mean_of_the_sound_speeds_in_km/s": 7.87, "highest_sound_speed_in_any_direction_in_km/s": 11.12, "lowest_sound_speed_in_any_direction_in_km/s": 6.53, "acoustic_impedance_of_a_polycrystal_in_MRayl": 8.7, "Debye_temperature_from_the_elastic_constants_in_K": 1168, "least_lattice_thermal_conductivity_at_300_K_by_Cahill's_model_in_W/(m_K)": 1.88, "lattice_thermal_conductivity_at_300_K_by_Slack's_formula_in_W/(m_K)": 115.3}, "notes_on_the_results": {"notes": ["Sound, from the elastic constants by VASP's optB86b-vdW: in a polycrystal 10.64 km/s lengthwise and 7.25 in shear, from a bulk modulus of 35.3 GPa, a shear modulus of 42.9 GPa and a density of 0.82 g/cm³. Its acoustic impedance is 8.7 MRayl.", "The three waves' speeds in km/s are 10.00, 7.77 and 7.77 along a. Over all directions they range from 6.53 to 11.12.", "Debye temperature: 1168 K, from a mean speed of 7.87 km/s, which is over the single crystal's directions and weights the slowest waves most.", "Cahill's model gives 1.88 W/(m K) at 300 K for the conductivity that its lattice would have as a glass, which is roughly the least that it could have.", "Slack's formula gives 120 W/(m K) at 300 K, for 2 atoms in the primitive cell and a Grüneisen parameter of 0.89, which is only guessed from Poisson's ratio, 0.07. No scattering of phonons was calculated."]}, "run_times": {"this_calculation": ["The learned potential PET-OMat, finite-difference Hessian to precondition DFT's relaxation, 2 runs (2 atoms): 1 s each on 4 vCPUs (AMD EPYC).", "VASP, optB86b-vdW relaxation in a fixed cell for the elastic constants, 2 runs (2 atoms, 10×10×10 k-mesh, 1 step): 10 to 11 s each on 16 vCPUs (AMD EPYC).", "Together these used 5.7 vCPU-minutes."]}}